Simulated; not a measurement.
{"formula": "Fe3N", "space_group": "C222_1", "property": "phonon spectrum", "method": {"name": "harmonic phonons by finite displacements in r²SCAN", "program": "Our DFT code for the forces and phonopy 4.13 for the interpolation, with our own scripts for the force constants and sums", "known_error": "In our tests of r²SCAN, 11 of 136 crystals with a measured structure had an imaginary mode, and in 7 crystals whose lowest mode was at 20i to 73i cm⁻¹, VASP's lay within 9 cm⁻¹ of it."}, "notes": ["The force constants are from frozen waves at 13 distinct wavevectors, on a superlattice that is at least 12 Å across. The softest waves were calculated again with more k-points.", "The electrons are smeared by 0.15 eV, which weakens any anomaly that comes from the Fermi surface.", "The zone's boundary is listed only where a wave doubles the cell.", "The k-points can move a metal's low modes far: in our tests a denser mesh raised one by half in one metal, and made a large imaginary one real in another.", "The dispersion's lines are in the reciprocal axes of the conventional cell, and run from Γ up to the wave that doubles the primitive cell. A point with * is interpolated, which is least sure for the lowest branches, and can make a real mode imaginary.", "A negative frequency is an imaginary one.", "Wavevectors q are in the reciprocal axes of the conventional cell. After ≡ comes the shortest equivalent one.", "The remaining notes are on the crystal's structure and ground state.", "r²SCAN can give a metal moments that are too large, or that the real one lacks, and can choose the wrong order."], "caution": "Some of these results are doubtful; see the notes after them.", "values": {"has_imaginary_modes": true, "most_imaginary_frequency_cm-1": -28, "most_imaginary_at": "q = (1, 0, 0) ≡ (0, 1, 0)", "highest_frequency_cm-1": 564, "optical_frequencies_at_gamma_cm-1": [61, 132, 149, 154, 175, 185, 189, 203, 215, 229, 235, 235, 246, 260, 355, 475, 494, 510, 519, 532, 563], "frequencies_at_zone_boundary_cm-1": {"q = (1, 0, 0) ≡ (0, 1, 0)": [-28, 82, 122, 129, 147, 155, 170, 174, 176, 191, 197, 205, 216, 230, 246, 253, 265, 308, 470, 481, 501, 532, 542, 559], "q = (0, 0, 1/2)": [50, 50, 132, 132, 144, 144, 182, 182, 193, 193, 206, 206, 217, 217, 225, 225, 287, 287, 486, 486, 508, 508, 556, 556], "q = (1/2, 1/2, 1/2)": [70, 70, 139, 139, 149, 149, 170, 170, 180, 180, 200, 200, 225, 225, 241, 241, 304, 304, 475, 475, 521, 521, 539, 539], "q = (1/2, 1/2, 0)": [74, 108, 116, 124, 133, 134, 174, 179, 188, 197, 199, 206, 214, 237, 242, 251, 260, 316, 482, 482, 508, 526, 537, 556], "q = (1, 0, 1/2) ≡ (0, 1, 1/2)": [101, 101, 115, 115, 155, 155, 170, 170, 187, 187, 205, 205, 217, 217, 220, 220, 305, 305, 489, 489, 518, 518, 543, 543]}, "dispersion_cm-1": {"(ζ, 0, 0)": {"ζ = 0": [0, 0, 0, 61, 133, 149, 154, 175, 185, 189, 203, 215, 229, 235, 235, 246, 260, 355, 475, 494, 510, 519, 532, 563], "ζ = 1/4*": [47, 60, 84, 93, 133, 145, 161, 172, 178, 195, 204, 207, 222, 233, 237, 246, 264, 343, 476, 493, 517, 521, 526, 557], "ζ = 1/2": [68, 115, 119, 126, 131, 131, 171, 185, 189, 195, 196, 204, 208, 226, 239, 249, 277, 312, 479, 486, 506, 528, 545, 547], "ζ = 3/4*": [48, 100, 125, 129, 140, 150, 173, 175, 186, 191, 194, 209, 215, 220, 250, 250, 277, 297, 475, 485, 496, 538, 539, 556], "ζ = 1": [-28, 82, 122, 129, 147, 155, 170, 174, 176, 191, 197, 205, 216, 230, 246, 253, 265, 308, 470, 481, 501, 532, 542, 559]}, "(0, ζ, 0)": {"ζ = 0": [0, 0, 0, 61, 133, 149, 154, 175, 185, 189, 203, 215, 229, 235, 235, 246, 260, 355, 475, 494, 510, 519, 532, 563], "ζ = 1/4*": [18, 33, 58, 65, 134, 151, 154, 170, 186, 191, 203, 214, 219, 236, 241, 246, 258, 351, 474, 493, 511, 514, 534, 564], "ζ = 1/2": [-16, 61, 73, 116, 138, 154, 158, 165, 187, 194, 202, 204, 215, 236, 246, 249, 251, 340, 472, 493, 503, 516, 537, 564], "ζ = 3/4*": [-28, 77, 100, 140, 141, 154, 166, 170, 181, 193, 196, 204, 216, 236, 246, 252, 252, 322, 470, 487, 499, 526, 541, 562], "ζ = 5/6*": [-28, 79, 109, 137, 145, 154, 168, 172, 179, 192, 196, 204, 216, 233, 246, 252, 257, 315, 470, 484, 500, 529, 541, 561], "ζ = 1": [-28, 82, 122, 129, 147, 155, 170, 174, 176, 191, 197, 205, 216, 230, 246, 253, 265, 308, 470, 481, 501, 532, 542, 559]}, "(0, 0, ζ)": {"ζ = 0": [0, 0, 0, 61, 133, 149, 154, 175, 185, 189, 203, 215, 229, 235, 235, 246, 260, 355, 475, 494, 510, 519, 532, 563], "ζ = 1/8*": [29, 38, 57, 62, 130, 154, 154, 173, 186, 191, 204, 214, 227, 228, 239, 245, 259, 350, 475, 494, 509, 518, 535, 562], "ζ = 1/4*": [49, 50, 73, 114, 131, 157, 160, 168, 188, 195, 207, 213, 216, 225, 235, 240, 260, 336, 476, 492, 508, 514, 543, 561], "ζ = 3/8*": [45, 55, 105, 133, 146, 156, 170, 171, 190, 198, 207, 209, 214, 222, 223, 233, 268, 313, 480, 490, 508, 510, 550, 559], "ζ = 1/2": [50, 50, 132, 132, 144, 144, 182, 182, 193, 193, 206, 206, 217, 217, 225, 225, 287, 287, 486, 486, 508, 508, 556, 556]}}, "density_of_states": {"bin_width_cm-1": 40, "percent_of_modes": [1, 5, 6, 14, 18, 20, 5, 5, 1, 0, 0, 4, 10, 11, 1], "percent_imaginary": 0.1}, "mean_frequency_cm-1": null, "zero_point_energy_meV_per_atom": null, "vibrational_entropy_J_per_K_mol_atoms": null, "isochoric_heat_capacity_J_per_K_mol_atoms": null}, "structure": {"cell": {"a": 4.788, "b": 8.028, "c": 4.36}, "sites": [["Fe", "4a", 0.1586, 0, 0], ["Fe", "8c", 0.1557, 0.347, 0.0137], ["N", "4b", 0, 0.8214, 0.25]], "relaxed_in": "r²SCAN", "starting_structure": "a measured one from the Crystallography Open Database"}, "ground_state": {"method": "r²SCAN", "program": "our DFT code", "energy_above_hull_meV_per_atom": 76, "magnetic_order": "antiferromagnetic"}, "notes_on_the_results": {"notes": ["There are imaginary modes at 2 of the 13 wavevectors that were calculated. The lowest calculated mode is 28i cm⁻¹ at the zone-boundary point q = (1, 0, 0) ≡ (0, 1, 0). It has 99% of its kinetic energy on Fe. Fe moves furthest. So in r²SCAN the crystal would distort at 0 K, but that functional can invent such a mode in a magnetic metal. In our test it gave a stable ferromagnet (hcp Co) a mode of about 250i cm⁻¹ in two codes, where PBEsol has a real one at 266 cm⁻¹.", "The sums over the modes don't count as values, since they need every mode to be real. With every imaginary mode taken as a real one of the same size, the sums over the zone give a mean frequency of 266 cm⁻¹, a zero-point energy of 49.6 meV per atom, and at 298 K an entropy of 25.1 and a heat capacity of 21.2 J/(K·mol of atoms). The lowest gap in the spectrum runs from 355 to 470 cm⁻¹.", "The forces are those of its calculated antiferromagnetic order at 0 K.", "The remaining notes are on the crystal's structure and ground state.", "The crystal's relaxation began in space group P6_322 with 8 atoms in the primitive cell, and didn't keep that symmetry.", "Against the structure on which the magnetic orders were first compared, the lowest one's relaxation strains the crystal by up to 2.3% and shifts atoms by up to 0.10 Å."]}, "run_times": {"this_property": ["Our DFT code, r²SCAN single point, 147 runs (spin-polarised): from 27 s (16 atoms, 576 k-points) to 20 min (64 atoms, 144 k-points) on 16 vCPUs (AMD EPYC), summing to 17 h.", "phonopy, phonon spectrum and thermal properties from given force constants (8 atoms): 1 s on 4 vCPUs (AMD EPYC).", "phonopy, phonon density of states from given force constants (8 atoms): 1 s on 4 vCPUs (AMD EPYC).", "phonopy, phonon dispersion from given force constants (8 atoms): 1 s on 4 vCPUs (AMD EPYC).", "Together these used 265 vCPU-hours."]}}